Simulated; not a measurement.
{"material": "amorphous Zr₆₃Ta₂₀La₁₇ oxide", "nominal_atomic_percent": {"La": 5.64, "O": 66.83, "Ta": 6.63, "Zr": 20.9}, "how_its_cells_were_made": "The learned potential PET-MAD-S 1.6 cooled 6 melts of about 98 atoms (starting temperature 3800 to 4200 K) at 83 to 92 K/ps, with its pressure corrected to DFT's, to 45% of their starting temperature, and then to 300 K in a few ps. VASP, in r²SCAN+rVV10 without spin, then relaxed each glass's atoms and volume at 0 K. Springs kept the hot anions from pairing. So fast a quench leaves more disorder than a real glass has, and the composition may really crystallise or unmix.", "cells": 6, "density": {"method": "The volume that VASP's r²SCAN+rVV10 gave after the learned potential's quench.", "known_error": "It was 4% from the measured density (root mean square) in 45 oxide glasses and dense films.", "g_per_cm3": 6.18}, "thermal_conductivity": {"method": "Calculated by the harmonic theory of Allen and Feldman, in r²SCAN+rVV10 without spin, by our plane-wave PAW DFT code. That relaxed each cell's atoms again at its volume, to 0.003 eV/Å, and found its force constants by perturbation theory, at 500 eV and Γ. They were interpolated to 4×4×4 wavevectors, with the long-ranged forces of the Born charges. A mode's diffusivity sums its couplings to the others by the heat flux, and we gave that sum's delta function a Gaussian's standard deviation of 1.1 meV, which is four spacings of the lower half of the modes. The modes have Bose–Einstein statistics, and the structure is frozen at every temperature. Anharmonicity, the long free paths of sound waves, any electrons' heat and a film's interfaces are left out.", "known_error": "It usually reads low, and it failed its check on films. For about 55 bulk oxide glasses at room temperature, it gave a median 0.8 of the measured value, and 0.65 to 1.1 for eight in ten. About a quarter of those were measured as diffusivities, which we multiplied by our own heat capacities. For 19 oxide and nitride films the median was 0.8 too, but that range was 0.5 to 1.6, and it predicted the changes between one laboratory's films no better than assuming none. In–Zn and In–Ga–Zn oxides read 0.45 to 0.75, and no oxide of Hf or Zr could be checked. Other temperatures are nearly unchecked, and the cold values can be much lower still, as Si₃N₄'s was at 100 K.", "numerical_tests": "In tests on three to fourteen oxide cells each, other k-points, a higher cutoff or HSE06 moved the value at 300 K by under 2%. Twice the atoms moved Al₂O₃'s by 2%, and SiO₂'s by −1 ± 8%. VASP's force constants, with our own sum, agreed within 3% in two cells.", "cautions": ["Some of these results are doubtful; see the notes after them."], "at_300_k_w_per_m_k": 0.864, "its_standard_error_over_the_cells": 0.01, "by_cell_at_300_k_w_per_m_k": {"1": 0.869, "2": 0.856, "3": 0.854, "4": 0.814, "5": 0.889, "6": 0.903}, "thermal_diffusivity_at_300_k_mm2_per_s": 0.363, "by_temperature_w_per_m_k": {"100 K": 0.424, "150 K": 0.593, "200 K": 0.716, "250 K": 0.803, "300 K": 0.864, "400 K": 0.94, "500 K": 0.982, "600 K": 1.01}, "notes_on_the_results": {"cautions": ["In cell 1, some interpolated modes away from Γ are imaginary, and are left out."]}}, "minimum_thermal_conductivity": {"method": "Cahill and Pohl's formula, for comparison, with the speeds of sound from Voigt's averages of VASP's r²SCAN+rVV10 elastic constants. For those a learned potential proposed how the ions follow a strain.", "known_error": "For about 75 oxides and nitrides, the value at 300 K was a median 1.0 times the measured one, and 0.7 to 1.6 for eight in ten. Such cells' Young's moduli average about a fifth under the measured ones, so the speeds are probably a tenth low.", "longitudinal_and_transverse_speeds_km_per_s": [5.2, 2.7], "at_300_k_w_per_m_k": 0.94, "at_high_temperature_w_per_m_k": 1.1}, "thermodynamics": {"method": "Our harmonic sums over the same r²SCAN+rVV10 modes of our DFT code, at constant volume.", "known_error": "They weren't checked against measurements. They leave out anharmonicity, expansion, the glass transition and the configurational entropy.", "heat_capacity_j_per_g_k": {"100 K": 0.159, "150 K": 0.241, "200 K": 0.305, "250 K": 0.351, "300 K": 0.385, "400 K": 0.428, "500 K": 0.452, "600 K": 0.466}, "vibrational_entropy_at_300_k_j_per_k_and_mole_of_atoms": 20.0, "zero_point_energy_mev_per_atom": 66.7}, "vibrations": {"method": "Our sums over the same harmonic r²SCAN+rVV10 modes and Allen–Feldman diffusivities of our DFT code, with the cells pooled. A participation ratio is 1 where all atoms share a mode's energy equally.", "known_error": "They weren't checked against measurements. In four cells of various glasses, VASP's wavenumbers agreed within about 5 cm⁻¹ (root mean square). So small a cell describes the lowest band poorly, and overstates a localised mode's participation ratio.", "columns": ["per cent of the modes", "their mean diffusivity in mm²/s", "per cent of the conductivity at 300 K", "their mean participation ratio at Γ", "per cent of the infrared intensity at Γ, by the Born charges of every cell"], "by_wavenumber_per_cm": {"0 to 50": [1.6, 0.938, 5.5, 0.2, 0.2], "50 to 100": [7.1, 0.518, 13.1, 0.22, 0.9], "100 to 150": [9.5, 0.434, 14.4, 0.29, 2.1], "150 to 200": [9.1, 0.392, 12.1, 0.39, 3.8], "200 to 250": [9.3, 0.347, 10.6, 0.41, 6.1], "250 to 300": [8.5, 0.321, 8.5, 0.41, 10.7], "300 to 350": [7.8, 0.297, 6.8, 0.41, 12.2], "350 to 400": [7.6, 0.311, 6.5, 0.39, 16.7], "400 to 450": [7.2, 0.304, 5.6, 0.36, 13.1], "450 to 500": [6.7, 0.295, 4.7, 0.32, 10.4], "500 to 550": [6.1, 0.276, 3.7, 0.3, 6.3], "550 to 600": [5.2, 0.303, 3.1, 0.27, 5.7], "600 to 650": [3.8, 0.304, 2.1, 0.25, 4.7], "650 to 700": [3.1, 0.283, 1.4, 0.27, 2.8], "700 to 750": [3.0, 0.278, 1.2, 0.24, 1.7], "750 to 800": [2.3, 0.205, 0.6, 0.17, 1.2], "800 to 850": [1.2, 0.06, 0.1, 0.08, 0.8], "850 to 900": [0.9, 0.056, 0.1, 0.06, 0.7], "900 to 950": [0.1, 0.006, 0.0, 0.04, 0.0]}}, "dielectric_response": {"method": "Perturbation theory in r²SCAN+rVV10 by our DFT code, on a shifted 2×2×2 mesh, with the ions' part from the harmonic modes at Γ. One soft mode can dominate that part in a cell, so these are medians over every cell.", "known_error": "These weren't themselves checked against measurements. In 356 oxide cells both constants were a median 2% above those of a method in VASP, whose static constant erred by about 25% against measured oxides. That one was 1.6 to 1.8 times too high for five of nine films with much La or Zr, and only 0.4 to 0.6 of the four highest measured constants, those of Nb₂O₅, SrTa₂O₆, LaLuO₃ and a bismuth borate.", "electronic_dielectric_constant": 4.48, "static_dielectric_constant": 21.3, "mean_born_charges_e": {"La": 4.38, "O": -2.53, "Ta": 5.77, "Zr": 5.13}}, "run_times": ["r²SCAN+rVV10 relaxation, perturbation theory with a field and Allen–Feldman sums in our DFT code, 6 runs (96 to 100 atoms): 551 to 647 s each on 16 vCPUs (AMD EPYC)."]}